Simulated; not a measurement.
{"formula": "Ca3Bi2", "space_group": "P-3m1", "property": "Bader charges", "method": {"name": "r²SCAN+rVV10, with Bader's analysis of the density", "program": "our DFT code", "known_error": "In our tests on over 100 crystals, our DFT code's and VASP's mean charges of an element differed by 0.01 e in the median, and by about 0.3 e at most, in perchlorates, where our DFT code's match a calculation with all the electrons."}, "notes": ["A Bader charge is not an oxidation state: in a salt it's usually smaller, and in an alloy it also counts how the atoms share the space.", "Our own script averages the atoms' charges, and gives any maximum of the density on a bond between two like atoms of a non-metal or metalloid to those atoms.", "The values leave out spin–orbit coupling.", "The remaining notes are on the crystal's structure and ground state.", "Without spin–orbit coupling, the gap in r²SCAN+rVV10 of a compound of Pb, Bi or Po can be far wider than the real one, as it is in PbTe and Bi₂Te₃.", "With spin–orbit coupling a gap in r²SCAN+rVV10 is usually too narrow, so it needn't be nearer the real one than the gap without."], "caution": "The crystal's structure or ground state is in some doubt; see the notes after the results.", "structure": {"cell": {"a": 5.206, "c": 7.456}, "sites": [["Ca", "1a", 0, 0, 0], ["Ca", "2d", "1/3", "2/3", 0.3376], ["Bi", "2d", "1/3", "2/3", 0.7802]], "relaxed_in": "r²SCAN+rVV10", "starting_structure": "a calculated one from the Open Quantum Materials Database"}, "values": {"mean_charges_e": {"Ca": 1.38, "Bi": -2.08}, "mean_basin_volumes_Å3": {"Ca": 16.9, "Bi": 62.1}}, "ground_state": {"method": "r²SCAN+rVV10", "program": "our DFT code", "energy_above_hull_meV_per_atom": 27, "magnetic_order": "none"}, "notes_on_the_results": {"notes": ["The remaining notes are on the crystal's structure and ground state.", "The crystal lies 27 meV per atom above another structure of this formula, one from our own calculations in space group Pnma."]}, "run_times": {"this_property": ["Our DFT code, r²SCAN+rVV10 single point with Bader charges (5 atoms, 240 k-points): 10 s on 4 vCPUs (AMD EPYC)."]}}